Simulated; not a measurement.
{"formula": "Sr3Zn2In2Ge4", "space_group": "P-3m1", "property": "band gap", "method": {"name": "HSE06, without phonons or spin–orbit coupling, but for the values that name the coupling", "program": "dft", "known_error": "In our tests HSE06 closed several narrow gaps, of up to 0.3 eV, and an optical one of 0.75 eV. A zero can also be false where the real crystal has a lower symmetry."}, "notes": ["The change that spin–orbit coupling makes to the gap is from HSE06 made self-consistent with it."], "values": {"band_gap_eV": 0.0, "band_gap_with_spin_orbit_eV": 0.0}, "structure": {"cell": {"a": 4.413, "c": 16.585}, "sites": [["Sr", "1a", 0, 0, 0], ["Sr", "2c", 0, 0, 0.2676], ["Zn", "2d", "1/3", "2/3", 0.1349], ["In", "2d", "1/3", "2/3", 0.5628], ["Ge", "2d", "1/3", "2/3", 0.3852], ["Ge", "2d", "1/3", "2/3", 0.8663]], "relaxed_in": "r²SCAN", "starting_structure": "a calculated one from the Alexandria database"}, "ground_state": {"method": "r²SCAN", "program": "dft", "energy_above_hull_meV_per_atom": 3, "band_gap_eV": 0.0, "magnetic_order": "none"}, "notes_on_the_results": {"notes": ["The valence and conduction bands overlap, by at least 0.23 eV.", "With the coupling, the valence and conduction bands overlap, by at least 0.08 eV."]}, "run_times": {"this_property": ["HSE06 single point with band energies (11 atoms, 72 k-points, bands at 2 k-points): 38 s on 16 vCPUs (AMD EPYC).", "r²SCAN+SOC single point with band energies (11 atoms, 144 k-points, with a search for the band edges over many further k-points): 27 s on 16 vCPUs (AMD EPYC).", "HSE06+SOC single point with band energies (11 atoms, 72 k-points, bands at 1 k-point): 2.7 min on 32 vCPUs (AMD EPYC).", "Together these used 1.7 vCPU-hours."]}}